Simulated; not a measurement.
{"material": "amorphous Ta₃₈Ti₃₇Ni₂₅", "nominal_atomic_percent": {"Ni": 25.0, "Ta": 38.0, "Ti": 37.0}, "how_its_cells_were_made": "The learned potential PET-MAD-S 1.6 cooled 6 melts of about 100 atoms (starting temperature 2000 to 2500 K) at 16 to 19 K/ps, with its pressure corrected to DFT's, to 45% of their starting temperature, and then to 300 K in a few ps. VASP, in r²SCAN at one k-point, without spin, then relaxed each glass's atoms and volume at 0 K. So fast a quench leaves more disorder than a real glass has, and the composition may really crystallise or unmix.", "cell": "Number 1 of 6. One cell's values scatter about the glass's.", "atoms_in_the_cell": {"Ni": 25, "Ta": 38, "Ti": 37}, "structure": {"method": "A learned potential's quench, relaxed in r²SCAN by VASP.", "cubic_cell_side_angstrom": 11.66, "positions_angstrom": {"Ni": [[7.64, 9.25, 9.96], [7.33, 0.63, 0.93], [9.28, 8.84, 0.12], [10.46, 1.91, 11.01], [4.02, 2.18, 1.61], [4.45, 0.51, 3.68], [11.49, 7.84, 3.26], [7.59, 2.79, 5.08], [2.99, 4.97, 2.02], [8.23, 3.93, 3.12], [10.9, 5.56, 10.08], [11.21, 1.58, 4.34], [3.79, 8.21, 5.14], [1.3, 9.99, 3.21], [0.59, 5.35, 2.22], [7.58, 6.37, 3.08], [8.56, 5.3, 1.06], [5.94, 8.6, 2.45], [5.35, 8.76, 11.33], [6.78, 11.17, 3.02], [5.82, 3.35, 9.19], [5.39, 10.07, 4.58], [6.1, 4.44, 4.15], [9.13, 10.89, 2.1], [10.61, 3.22, 2.67]], "Ta": [[5.85, 5.59, 10.8], [8.15, 8.0, 7.38], [5.43, 3.57, 6.46], [5.92, 4.56, 1.63], [3.84, 10.02, 8.98], [3.54, 1.1, 10.68], [4.22, 6.95, 1.02], [10.04, 5.65, 3.25], [9.84, 7.77, 5.2], [11.2, 0.93, 1.71], [1.08, 3.69, 4.17], [6.81, 8.04, 4.82], [9.96, 3.62, 5.32], [3.37, 10.65, 6.17], [0.15, 5.81, 5.75], [1.67, 7.83, 1.48], [3.27, 1.87, 5.91], [9.66, 5.59, 7.6], [2.03, 0.94, 3.65], [6.05, 11.23, 10.34], [3.57, 4.05, 11.22], [8.29, 4.25, 10.45], [6.28, 0.7, 5.6], [2.82, 4.81, 6.17], [5.29, 6.53, 6.36], [3.1, 7.32, 10.14], [11.41, 9.81, 1.14], [0.73, 2.89, 7.01], [8.07, 1.54, 9.82], [7.98, 11.06, 8.06], [2.14, 0.65, 8.33], [10.37, 3.33, 8.84], [5.17, 0.9, 8.1], [10.34, 9.96, 6.78], [10.81, 0.53, 8.58], [9.48, 0.9, 6.17], [1.11, 2.73, 10.15], [0.74, 0.08, 6.02]], "Ti": [[11.48, 7.55, 7.86], [8.14, 10.28, 5.0], [0.58, 8.13, 10.6], [9.42, 11.39, 11.25], [10.2, 9.53, 9.5], [2.82, 7.69, 7.34], [5.77, 9.74, 7.01], [5.72, 7.84, 9.09], [0.68, 11.5, 10.77], [7.85, 5.47, 5.52], [8.83, 1.21, 3.51], [1.14, 9.79, 8.25], [1.01, 8.85, 5.49], [1.36, 5.54, 11.49], [1.29, 5.22, 8.64], [4.2, 5.45, 8.59], [7.82, 2.81, 7.52], [6.23, 2.06, 2.93], [8.85, 6.96, 10.0], [4.9, 6.4, 3.57], [3.07, 9.78, 11.55], [5.87, 2.4, 11.48], [4.97, 11.52, 1.27], [8.55, 2.57, 1.05], [2.2, 11.63, 1.36], [3.86, 3.54, 3.71], [2.15, 6.59, 3.92], [10.76, 4.08, 0.38], [7.22, 9.86, 0.83], [8.9, 8.53, 2.69], [3.65, 9.43, 2.95], [7.02, 5.44, 8.25], [1.58, 2.87, 1.36], [3.3, 3.06, 8.43], [7.2, 7.21, 0.74], [10.56, 6.94, 0.8], [10.74, 10.56, 4.02]]}}, "density": {"method": "The volume that VASP's r²SCAN gave after the learned potential's quench.", "known_error": "Against 31 measured amorphous metals it was 3% high on average, and its root-mean-square error in a change was 9%.", "g_per_cm3": 10.6}, "resistivity": {"method": "Calculated by the Kubo–Greenwood formula, in r²SCAN without spin, by our plane-wave PAW DFT code, at 500 eV on a shifted 3×3×3 mesh. The formula's delta function is broadened to a half-width of 0.1 eV at 1/e of its height. The conductivity is averaged over the axes. The structure is VASP's relaxed one, with no thermal motion, so the temperature enters only by the Fermi function. Spin–orbit coupling, localisation beyond the cell, and a real sample's impurities, voids and surfaces are left out.", "known_error": "It narrowly missed our bar on 93 measured amorphous metals with under 40% of Mn, Fe and Co. It was about 10% low on average, and the root-mean-square error of the logarithm was 26% (32% among films), against 53% for one constant. By a split made afterwards, the 71 that are based on transition metals give 21% against 28%, with 83% of clearly different pairs in the right order, where our bar is 85%. All ten that measure over 300 µΩ cm came out at 0.4 to 0.7 of that. Only one of the 93 held nitrogen, and none was a boride or phosphide of an early transition metal.", "at_300_k_microohm_cm": 167.0, "at_other_broadenings_microohm_cm": {"0.05 eV": 160.0, "0.2 eV": 163.0, "0.4 eV": 148.0}, "notes_on_the_results": {"cautions": ["Among the checked alloys that were calculated at 100 to 200 µΩ cm, one constant did as well as this method (22%), so a small difference from another such alloy may not be real."]}}, "density_of_states": {"method": "Our sums over the same levels, in r²SCAN without spin, by our plane-wave PAW DFT code, each broadened by exp(−x²/s²) with s = 0.15 eV, and counting both spins.", "known_error": "It wasn't checked against measurements. A measured Sommerfeld coefficient is larger than the bare one, by the electrons' coupling to vibrations and spins.", "at_the_fermi_level_per_ev_and_atom": 0.97}, "run_times": ["r²SCAN ground state and Kubo–Greenwood sums in our DFT code (100 atoms): 392 s on 16 vCPUs (AMD EPYC)."]}